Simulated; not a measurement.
{"formula": "MoCr2Ga", "space_group": "Ama2", "property": "band gap", "method": {"name": "HSE06, without phonons or spin–orbit coupling", "program": "dft", "known_error": "In our tests HSE06 closed several narrow gaps, of up to 0.3 eV, and an optical one of 0.75 eV. A zero can also be false where the real crystal has a lower symmetry."}, "notes": ["The remaining notes are on the crystal's structure and ground state.", "r²SCAN puts the magnetic metals Cr, Fe and Co too low in energy beside many of their compounds, so one that has been made can seem unstable, most of all where that element is among its competing phases.", "r²SCAN can give a metal moments that are too large, or that the real one lacks, and can choose the wrong order."], "caution": "The crystal's structure or ground state is in some doubt; see the notes after the results.", "structure": {"cell": {"a": 4.779, "b": 6.745, "c": 6.819}, "sites": [["Mo", "4b", 0.25, 0.1235, 0], ["Cr", "4a", 0, 0, 0.3713], ["Cr", "4b", 0.25, 0.3717, 0.2517], ["Ga", "4b", 0.25, 0.243, 0.6249]], "relaxed_in": "r²SCAN", "starting_structure": "a calculated one from the Open Quantum Materials Database"}, "values": {"band_gap_eV": 0.0}, "ground_state": {"method": "r²SCAN", "program": "dft", "energy_above_hull_meV_per_atom": 133, "band_gap_eV": 0.0, "magnetic_order": "antiferromagnetic"}, "notes_on_the_results": {"notes": ["The remaining notes are on the crystal's structure and ground state.", "In its magnetic order, a distortion strains the crystal by up to 0.5% and shifts atoms by up to 0.02 Å, which is averaged out in the structure that is given."]}, "run_times": {"this_property": ["HSE06 single point with band energies (8 atoms, 128 k-points, bands at 7 k-points, spin-polarised): 78 s on 16 vCPUs (AMD EPYC).", "HSE06 single point (8 atoms, 128 k-points, spin-polarised): 71 s on 16 vCPUs (AMD EPYC).", "Together these used 40 vCPU-minutes."]}}